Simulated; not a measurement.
{"formula": "BaLa2MnS5", "space_group": "I4/mcm", "property": "vacancy", "of": {"defect": "Ba vacancy", "charge": 0}, "method": {"name": "r²SCAN supercell, relaxed in a fixed cell", "program": "dft", "known_error": "In 25 pure metals the vacancy's energy was 0.3 eV from the measured one on average and up to 1.1 eV off, and five vacancies other than O's in compounds with a gap were 0.2 to 1.1 eV too low; no alloy or metallic compound was checked, and of magnetic compounds only two oxides, whose O vacancies were 0.3 and 0.9 eV too high."}, "notes": ["It is in an antiferromagnetic supercell of 72 atoms that repeats every 11.3 Å.", "In the compound the chemical potential of Ba is at most its element's, and wherever it is lower, the vacancy costs less by as much.", "Only the neutral defect was calculated, though in a crystal with a gap a charged one may cost less.", "The remaining notes are on the crystal's structure and ground state.", "r²SCAN can choose the wrong magnetic order, or give one to a crystal that really has none."], "caution": "The crystal's structure or ground state is in some doubt; see the notes after the results.", "structure": {"cell": {"a": 8.023, "c": 13.817}, "sites": [["Ba", "4a", 0, 0, 0.25], ["La", "8h", 0.1627, 0.6627, 0], ["Mn", "4b", 0, 0.5, 0.25], ["S", "4c", 0, 0, 0], ["S", "16l", 0.1514, 0.6514, 0.3646]], "relaxed_in": "r²SCAN", "starting_structure": "a measured one from the Crystallography Open Database"}, "values": {"formation_energy_with_its_atom_put_in_its_element_eV": 6.97, "the_same_with_no_atom_moved_eV": 7.48, "element_as": "bcc Ba (space group Im-3m)", "change_of_net_moment_muB": 0.0}, "ground_state": {"method": "r²SCAN", "program": "dft", "energy_above_hull_meV_per_atom": 0, "magnetic_order": "antiferromagnetic"}, "notes_on_the_results": {"notes": ["Relaxing moves the nearest atoms: 10 S by 0.13 Å outwards on average; 4 Mn by 0.07 Å inwards.", "The crystal's gap in r²SCAN is 1.59 eV, and the vacancy leaves 2.0 empty states about 0.1 eV above the valence band.", "A learned potential (PET-OMat) gave DFT its first guess, and found no other low minimum by pushing the atoms around this vacancy. Four further starting structures for DFT had a new bond between two of the vacancy's anions. Those gave no clearly lower form.", "The remaining notes are on the crystal's structure and ground state.", "Without a U, the gap in r²SCAN of a compound with moments on an open d shell can be several times too narrow."]}, "run_times": {"this_property": ["The learned potential PET-OMat, relaxations of a supercell with a vacancy (71 atoms, 1 defect position): 37 s on 16 vCPUs (AMD EPYC).", "r²SCAN relaxation in a fixed cell, 6 runs (4 k-points, spin-polarised): from 36 s (72 atoms, 4 steps) to 2.5 min (71 atoms, 11 steps) on 16 vCPUs (AMD EPYC), summing to 10 min.", "r²SCAN single point, 7 runs (71 atoms, spin-polarised): from 25 s (4 k-points) to 56 s (8 k-points) on 16 vCPUs (AMD EPYC), summing to 4.6 min.", "r²SCAN single point, 2 runs (18 atoms, spin-polarised): 17 s (16 k-points) and 23 s (32 k-points) on 4 vCPUs (AMD EPYC).", "Together these used 4.2 vCPU-hours.", "Its runs, timed or not, include those on the perfect crystal, but not any shared ones behind its element's energy."]}}